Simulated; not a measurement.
{"material": "amorphous Be₀.₉Ba₀.₁O₀.₈₆N₀.₁ on monolayer MoSe₂", "family": "amorphous insulators on monolayer channels", "design": {"channel": "MoSe2", "host": "Be", "guest": "Ba", "share": 0.1, "nitrogen": 0.1}, "what": "one periodic stack of amorphous Be₀.₉Ba₀.₁O₀.₈₆N₀.₁ and monolayer MoSe₂, with two interfaces", "formula": "Ba9Be79Mo12H8N8O80Se24", "method": "A stack is periodic, with one perfect trigonal prismatic sheet of 12 formula units between the two faces of a film of the insulator. The film was melted and quenched alone by the learned potential PET-MAD, with every mass set to 25 u, and four hydrogens on each face, which extra anions balance (two H₂O in an oxide). Restraints kept it within 21 Å, the anions apart, and each hydrogen on an anion near its face. That potential, with D3's dispersion, laid the sheet on the film and set the stack's height. Then r²SCAN+rVV10 relaxed its atoms for up to about eight steps at Γ, and r²SCAN at one other k-point lined up the sheet and the film's middle by the potentials at their atoms. The insulator's edges are medians over 6 cells of the glass alone, which PET-MAD quenched and r²SCAN relaxed. They are from PBE0 with 1/ε∞ of exact exchange, in one snapshot of PET-MAD's zero-point and 300 K vibrations. The sheet is cut from the 2H crystal, as r²SCAN+rVV10 relaxes that. Its edges are the free sheet's in HSE06, each moved as spin–orbit coupling moves r²SCAN's. The code is our DFT code, but for the crystal, the spin–orbit shifts and the glass's ε∞, which are VASP's.", "check_against_measurements": {"summary": "This method failed its check, against 20 barriers for holes by photoemission on MoS₂ and WS₂ of one or more layers. A change of insulator was 1.31 eV off (root mean square), where 0.5 was allowed and predicting no change gives 1.28. The values were 1.0 eV off, and the worst, one each of TiO₂ and ZnO, 2.5 eV. Three changes of channel on silica were 0.95 eV off, against 0.57. Six conduction edges by internal photoemission were from 0.4 eV too low to 1.4 eV too high. These figures are from before hydrogen was tethered to the anions in the melt. The channel's gap, which the barrier for electrons subtracts, is unchecked, as are the density, the permittivity and the bonds.", "properties": {}}, "caveats": ["The barriers rest on the dipoles of the film's faces, which the potential and the assumed amount of hydrogen set, and the standard errors leave that out. The potential feels no long-range field, and nothing keeps a film unpolarised. So a stack's barriers are for the film's middle, between faces whose own can differ by 2 eV. An insulator that is grown on a sheet may meet it quite differently, and its screening of the sheet's gap isn't included.", "A stack has a gap if r²SCAN gives it over 0.3 eV at its one k-point. The others are averaged in, and the mean is unsound if they are the majority.", "By our own rule, a cell is partly crystallised if its cations' strongest Bragg peak is over half a perfect crystal's. Glassy ones have 0.15 to 0.4 of it, and some lie between.", "The hybrid's gaps of these glasses can miss those of real films by about 2 eV either way. Silica's is 9.9 eV against a measured 8.9 (Afanas'ev and Stesmans, 2000).", "The quick quench leaves defects in some films, such as molecules of water, or silicon with under four anions."], "this_stack": {"electron_barrier_ev": 3.079, "hole_barrier_ev": 1.782, "r2scan_gap_at_one_k_point_ev": 1.252}, "mean_of_all_stacks": {"electron_barrier_ev": 3.432, "hole_barrier_ev": 1.429, "percent_with_a_gap": 93.75}, "partly_crystallised": false, "strongest_bragg_peak_of_the_cations": 0.121, "closest_pair_across_without_hydrogen": {"atoms": "Se–O", "angstrom": 3.1}, "hydrogens_on_no_anion": 0, "oxygens_with_two_or_more_hydrogens": 0, "quench_ps": 15.9, "structure_from_learned_potential": {"lattice_angstrom": [[11.46, 0.0, 0.0], [-5.73, 9.924, 0.0], [0.0, 0.0, 24.95]], "sites_fractional": [["Mo", 0.1592, 0.6629, 0.0734], ["Se", 0.8248, 0.3304, 0.0061], ["Se", 0.8244, 0.3301, 0.1378], ["Mo", 0.3252, 0.9955, 0.0722], ["Se", 0.9923, 0.6637, 0.0078], ["Se", 0.9917, 0.6625, 0.1399], ["Mo", 0.1577, 0.1614, 0.0723], ["Se", 0.824, 0.83, 0.0087], ["Se", 0.8244, 0.83, 0.1403], ["Mo", 0.3253, 0.4977, 0.0728], ["Se", 0.9904, 0.1613, 0.0062], ["Se", 0.9929, 0.1636, 0.1385], ["Mo", 0.4916, 0.829, 0.0732], ["Se", 0.1587, 0.4969, 0.0062], ["Se", 0.158, 0.4956, 0.1392], ["Mo", 0.4937, 0.3297, 0.0719], ["Se", 0.1571, 0.9941, 0.0066], ["Se", 0.1597, 0.9974, 0.1394], ["Mo", 0.6573, 0.662, 0.0739], ["Se", 0.3258, 0.3298, 0.007], ["Se", 0.3247, 0.329, 0.1369], ["Mo", 0.8239, 0.9964, 0.0737], ["Se", 0.4929, 0.6632, 0.0068], ["Se", 0.4902, 0.6621, 0.1401], ["Mo", 0.6577, 0.1622, 0.0722], ["Se", 0.3254, 0.8286, 0.0067], ["Se", 0.3249, 0.8294, 0.1393], ["Mo", 0.824, 0.497, 0.0729], ["Se", 0.4922, 0.1622, 0.0057], ["Se", 0.4909, 0.1621, 0.1376], ["Mo", 0.9916, 0.8299, 0.0739], ["Se", 0.6597, 0.4983, 0.0061], ["Se", 0.6568, 0.4943, 0.1396], ["Mo", 0.9921, 0.3297, 0.0722], ["Se", 0.6583, 0.9953, 0.0065], ["Se", 0.6571, 0.9967, 0.1398], ["Be", 0.2554, 0.1825, 0.5999], ["Be", 0.9605, 0.2905, 0.6916], ["O", 0.659, 0.2555, 0.6281], ["O", 0.6248, 0.2939, 0.5308], ["O", 0.8056, 0.1454, 0.5576], ["Be", 0.9618, 0.5174, 0.53], ["O", 0.1348, 0.0255, 0.6093], ["O", 0.7906, 0.2274, 0.8178], ["Be", 0.9374, 0.5255, 0.7402], ["Ba", 0.6439, 0.0436, 0.3095], ["Be", 0.6466, 0.3333, 0.3694], ["Be", 0.4887, 0.6868, 0.6306], ["O", 0.4218, 0.4798, 0.4367], ["O", 0.3967, 0.0416, 0.4727], ["O", 0.1807, 0.673, 0.2702], ["Be", 0.9538, 0.5001, 0.417], ["Be", 0.1658, 0.8003, 0.3981], ["O", 0.7799, 0.0208, 0.7929], ["Be", 0.2617, 0.3695, 0.2901], ["Be", 0.6858, 0.4725, 0.809], ["Be", 0.052, 0.2246, 0.5609], ["O", 0.4601, 0.1418, 0.8064], ["O", 0.754, 0.9827, 0.4776], ["O", 0.1245, 0.0197, 0.8693], ["O", 0.9652, 0.7497, 0.741], ["O", 0.3343, 0.6558, 0.412], ["O", 0.91, 0.7842, 0.9044], ["O", 0.5241, 0.1668, 0.7061], ["Be", 0.583, 0.5252, 0.6138], ["O", 0.9083, 0.5541, 0.6804], ["Ba", 0.5287, 0.0091, 0.5635], ["O", 0.261, 0.3416, 0.3528], ["Be", 0.8143, 0.748, 0.5771], ["O", 0.6613, 0.7572, 0.8756], ["Be", 0.93, 0.3068, 0.5697], ["Be", 0.9788, 0.2635, 0.2841], ["O", 0.3268, 0.2107, 0.4151], ["Be", 0.7696, 0.9042, 0.6564], ["Be", 0.8338, 0.1296, 0.6184], ["Be", 0.1943, 0.2219, 0.3925], ["O", 0.3895, 0.3564, 0.2629], ["Be", 0.504, 0.2434, 0.8558], ["O", 0.4906, 0.5861, 0.3468], ["Be", 0.0675, 0.6389, 0.6797], ["O", 0.7452, 0.6349, 0.8204], ["Be", 0.6342, 0.9035, 0.776], ["Be", 0.2597, 0.014, 0.5888], ["Be", 0.4081, 0.8067, 0.3827], ["Ba", 0.3109, 0.5419, 0.5305], ["O", 0.7983, 0.4136, 0.3865], ["Ba", 0.9482, 0.6153, 0.3058], ["O", 0.5624, 0.3909, 0.7636], ["O", 0.4532, 0.5405, 0.617], ["O", 0.399, 0.7293, 0.5993], ["O", 0.2476, 0.3057, 0.6735], ["Be", 0.8963, 0.6669, 0.7988], ["O", 0.5446, 0.9394, 0.4148], ["O", 0.4437, 0.9115, 0.665], ["N", 0.3156, 0.9511, 0.875], ["Be", 0.144, 0.2897, 0.6323], ["Be", 0.1665, 0.5356, 0.2812], ["O", 0.7968, 0.93, 0.3646], ["O", 0.3134, 0.0986, 0.3276], ["O", 0.0892, 0.6387, 0.3898], ["Be", 0.2733, 0.0711, 0.8835], ["O", 0.3269, 0.889, 0.3831], ["N", 0.1029, 0.6186, 0.7426], ["Be", 0.4759, 0.2509, 0.5459], ["O", 0.1767, 0.7254, 0.6386], ["O", 0.3825, 0.2175, 0.8905], ["Be", 0.7414, 0.1327, 0.763], ["Be", 0.1324, 0.1431, 0.501], ["Be", 0.2421, 0.9411, 0.496], ["O", 0.5329, 0.398, 0.6551], ["O", 0.2724, 0.2945, 0.7769], ["O", 0.4613, 0.5309, 0.8186], ["Be", 0.0647, 0.6846, 0.4854], ["O", 0.6006, 0.7818, 0.6706], ["Be", 0.2077, 0.3284, 0.7312], ["Be", 0.3449, 0.3314, 0.4568], ["O", 0.9902, 0.0773, 0.5332], ["Be", 0.4011, 0.0895, 0.278], ["O", 0.9261, 0.1951, 0.3469], ["N", 0.0474, 0.4152, 0.4203], ["Be", 0.1649, 0.7499, 0.5782], ["Be", 0.0265, 0.86, 0.8592], ["O", 0.0943, 0.3696, 0.7299], ["O", 0.9863, 0.1609, 0.8592], ["O", 0.2521, 0.895, 0.5579], ["O", 0.1186, 0.8731, 0.3505], ["Be", 0.1579, 0.0231, 0.3479], ["O", 0.5859, 0.9856, 0.7437], ["Be", 0.9284, 0.0646, 0.3587], ["Be", 0.1676, 0.5225, 0.7452], ["O", 0.9078, 0.903, 0.8242], ["Be", 0.8414, 0.9318, 0.7755], ["Be", 0.4276, 0.2148, 0.3713], ["O", 0.1407, 0.8197, 0.4592], ["Be", 0.0044, 0.0403, 0.8552], ["Be", 0.4094, 0.43, 0.3713], ["N", 0.5379, 0.2217, 0.2664], ["O", 0.4516, 0.507, 0.7213], ["O", 0.8283, 0.8969, 0.7163], ["Be", 0.8613, 0.1472, 0.8331], ["Be", 0.1049, 0.7583, 0.7716], ["O", 0.8384, 0.489, 0.7885], ["Be", 0.606, 0.6564, 0.8242], ["N", 0.2927, 0.8863, 0.7596], ["O", 0.7125, 0.628, 0.7024], ["Be", 0.8556, 0.6495, 0.7006], ["O", 0.041, 0.7507, 0.8291], ["O", 0.6938, 0.6043, 0.5745], ["Be", 0.4023, 0.4304, 0.6651], ["Be", 0.8409, 0.0509, 0.5239], ["O", 0.3521, 0.9381, 0.2779], ["O", 0.8473, 0.1856, 0.2491], ["Be", 0.3337, 0.7828, 0.6387], ["Be", 0.4073, 0.6305, 0.311], ["Be", 0.4261, 0.4135, 0.775], ["Be", 0.2671, 0.7316, 0.7545], ["O", 0.0727, 0.0799, 0.3714], ["N", 0.9888, 0.2556, 0.6282], ["O", 0.1939, 0.0547, 0.4957], ["O", 0.4297, 0.776, 0.3176], ["Be", 0.587, 0.9221, 0.6795], ["O", 0.6036, 0.7531, 0.7734], ["Be", 0.71, 0.7782, 0.3756], ["N", 0.3891, 0.1647, 0.5985], ["O", 0.1141, 0.2648, 0.2624], ["Be", 0.6807, 0.222, 0.6841], ["O", 0.2018, 0.2741, 0.5762], ["Be", 0.7729, 0.3498, 0.8248], ["O", 0.0394, 0.3315, 0.524], ["O", 0.321, 0.6297, 0.7573], ["Be", 0.4529, 0.0149, 0.4181], ["O", 0.8086, 0.2362, 0.7129], ["Ba", 0.7534, 0.2192, 0.4547], ["Ba", 0.6634, 0.5125, 0.4756], ["Be", 0.4473, 0.6128, 0.7646], ["Be", 0.0791, 0.334, 0.4638], ["Be", 0.1746, 0.5692, 0.405], ["O", 0.1672, 0.2615, 0.4585], ["Be", 0.3195, 0.7896, 0.2827], ["O", 0.7481, 0.6687, 0.3623], ["O", 0.7219, 0.0151, 0.6478], ["O", 0.0322, 0.4187, 0.3048], ["Be", 0.9871, 0.9438, 0.5767], ["N", 0.5405, 0.3874, 0.3515], ["Be", 0.4991, 0.3304, 0.2888], ["O", 0.8456, 0.8797, 0.6102], ["Be", 0.5127, 0.2436, 0.6447], ["Be", 0.7236, 0.3322, 0.5772], ["Be", 0.645, 0.8955, 0.4368], ["Be", 0.6842, 0.7477, 0.7164], ["O", 0.8752, 0.4047, 0.5666], ["Be", 0.3417, 0.1464, 0.4698], ["Be", 0.279, 0.9381, 0.3329], ["Be", 0.4422, 0.9799, 0.7207], ["O", 0.6556, 0.3576, 0.8526], ["O", 0.1083, 0.6364, 0.5367], ["O", 0.6089, 0.7471, 0.4255], ["O", 0.9249, 0.5537, 0.4742], ["Be", 0.4609, 0.6244, 0.4104], ["Be", 0.5857, 0.4854, 0.7106], ["Ba", 0.2459, 0.3376, 0.8739], ["Be", 0.3602, 0.9873, 0.8101], ["Ba", 0.1201, 0.0003, 0.7148], ["Be", 0.0113, 0.348, 0.3613], ["Be", 0.8017, 0.7673, 0.8608], ["O", 0.2915, 0.5205, 0.2795], ["O", 0.413, 0.2963, 0.5028], ["Be", 0.5142, 0.2342, 0.7581], ["O", 0.9422, 0.8088, 0.5419], ["O", 0.545, 0.1756, 0.3877], ["Be", 0.6111, 0.5516, 0.3481], ["Ba", 0.9434, 0.8747, 0.4458], ["H", 0.5912, 0.2381, 0.2323], ["H", 0.1035, 0.1875, 0.2436], ["H", 0.3797, 0.3442, 0.2247], ["H", 0.8522, 0.2182, 0.2134], ["H", 0.9035, 0.703, 0.9182], ["H", 0.2417, 0.8538, 0.8793], ["H", 0.3933, 0.9656, 0.8989], ["H", 0.6245, 0.7271, 0.9107]]}, "structure_after_r2scan": {"lattice_angstrom": [[11.46, 0.0, 0.0], [-5.73, 9.924, 0.0], [0.0, 0.0, 24.95]], "sites_fractional": [["Mo", 0.0882, 0.5982, 0.0749], ["Se", 0.7539, 0.2646, 0.0077], ["Se", 0.7532, 0.2661, 0.1393], ["Mo", 0.2543, 0.9315, 0.0747], ["Se", 0.9217, 0.5992, 0.0084], ["Se", 0.9207, 0.5978, 0.1414], ["Mo", 0.0859, 0.0964, 0.0745], ["Se", 0.7532, 0.7648, 0.0095], ["Se", 0.7537, 0.7648, 0.1418], ["Mo", 0.2539, 0.4327, 0.0751], ["Se", 0.92, 0.097, 0.0076], ["Se", 0.9216, 0.0984, 0.1414], ["Mo", 0.4208, 0.765, 0.075], ["Se", 0.0879, 0.4317, 0.0079], ["Se", 0.0874, 0.4317, 0.1419], ["Mo", 0.4224, 0.265, 0.0743], ["Se", 0.0876, 0.9309, 0.0084], ["Se", 0.0879, 0.9317, 0.1419], ["Mo", 0.5863, 0.5972, 0.0752], ["Se", 0.2538, 0.2646, 0.0088], ["Se", 0.2537, 0.2639, 0.1401], ["Mo", 0.7542, 0.9325, 0.0752], ["Se", 0.4208, 0.5985, 0.0082], ["Se", 0.4203, 0.5983, 0.1421], ["Mo", 0.5861, 0.0973, 0.0745], ["Se", 0.2546, 0.7649, 0.0081], ["Se", 0.2544, 0.7652, 0.1416], ["Mo", 0.7535, 0.4327, 0.0739], ["Se", 0.4208, 0.0981, 0.0079], ["Se", 0.4197, 0.0975, 0.1412], ["Mo", 0.9212, 0.7653, 0.0752], ["Se", 0.5871, 0.4323, 0.0072], ["Se", 0.5878, 0.4314, 0.1414], ["Mo", 0.9218, 0.2647, 0.0744], ["Se", 0.5873, 0.9312, 0.0082], ["Se", 0.5871, 0.9322, 0.1419], ["Be", 0.2756, 0.2071, 0.6097], ["Be", 0.9785, 0.3004, 0.6894], ["O", 0.6792, 0.2689, 0.6263], ["O", 0.6427, 0.3125, 0.5297], ["O", 0.8151, 0.1568, 0.5566], ["Be", 0.9772, 0.5362, 0.5294], ["O", 0.148, 0.045, 0.611], ["O", 0.806, 0.2382, 0.8178], ["Be", 0.949, 0.5321, 0.741], ["Ba", 0.6542, 0.0541, 0.31], ["Be", 0.659, 0.347, 0.369], ["Be", 0.5024, 0.6976, 0.6291], ["O", 0.4374, 0.4944, 0.4345], ["O", 0.4145, 0.0564, 0.4717], ["O", 0.1889, 0.6859, 0.2692], ["Be", 0.9684, 0.5168, 0.4177], ["Be", 0.1784, 0.8154, 0.3975], ["O", 0.7976, 0.0329, 0.7917], ["Be", 0.2684, 0.381, 0.2903], ["Be", 0.6991, 0.4827, 0.8098], ["Be", 0.0566, 0.233, 0.5609], ["O", 0.4708, 0.1512, 0.8057], ["O", 0.7728, 0.9975, 0.4747], ["O", 0.1376, 0.0276, 0.8727], ["O", 0.9816, 0.7588, 0.7432], ["O", 0.349, 0.6708, 0.4113], ["O", 0.919, 0.7949, 0.9064], ["O", 0.5504, 0.1946, 0.7052], ["Be", 0.6032, 0.54, 0.6113], ["O", 0.9203, 0.5638, 0.6817], ["Ba", 0.5374, 0.0308, 0.5678], ["O", 0.2733, 0.3536, 0.3527], ["Be", 0.8357, 0.7623, 0.5771], ["O", 0.6721, 0.7688, 0.8744], ["Be", 0.9399, 0.3193, 0.567], ["Be", 0.9861, 0.2772, 0.2843], ["O", 0.338, 0.2183, 0.4155], ["Be", 0.7839, 0.9163, 0.6556], ["Be", 0.8435, 0.1409, 0.6172], ["Be", 0.208, 0.2352, 0.3931], ["O", 0.3962, 0.3698, 0.261], ["Be", 0.5171, 0.2517, 0.8558], ["O", 0.5024, 0.5991, 0.3447], ["Be", 0.0793, 0.6476, 0.6802], ["O", 0.7587, 0.6447, 0.8219], ["Be", 0.6503, 0.9135, 0.7761], ["Be", 0.2664, 0.0441, 0.5751], ["Be", 0.4203, 0.8197, 0.3815], ["Ba", 0.3179, 0.5573, 0.5276], ["O", 0.8103, 0.4281, 0.3868], ["Ba", 0.956, 0.6323, 0.3075], ["O", 0.5772, 0.4042, 0.7641], ["O", 0.4712, 0.5529, 0.6139], ["O", 0.4084, 0.7375, 0.5997], ["O", 0.2688, 0.3077, 0.6659], ["Be", 0.91, 0.6754, 0.8007], ["O", 0.5591, 0.9527, 0.4129], ["O", 0.4537, 0.9162, 0.6674], ["N", 0.3321, 0.961, 0.8769], ["Be", 0.1584, 0.3012, 0.6284], ["Be", 0.1728, 0.5483, 0.2812], ["O", 0.8117, 0.9425, 0.3607], ["O", 0.3257, 0.1125, 0.3257], ["O", 0.1029, 0.6541, 0.3898], ["Be", 0.2877, 0.0794, 0.8852], ["O", 0.3402, 0.9036, 0.3817], ["N", 0.1144, 0.6218, 0.7436], ["Be", 0.4957, 0.2755, 0.5462], ["O", 0.1868, 0.7387, 0.6393], ["O", 0.3974, 0.2263, 0.8914], ["Be", 0.759, 0.1458, 0.7623], ["Be", 0.1676, 0.177, 0.5122], ["Be", 0.2633, 0.955, 0.4955], ["O", 0.556, 0.4162, 0.6539], ["O", 0.2905, 0.2976, 0.7728], ["O", 0.4741, 0.5391, 0.817], ["Be", 0.0755, 0.7077, 0.4866], ["O", 0.6138, 0.7917, 0.67], ["Be", 0.2323, 0.3356, 0.7258], ["Be", 0.3614, 0.3474, 0.4557], ["O", 0.0018, 0.0878, 0.5338], ["Be", 0.4112, 0.1009, 0.2757], ["O", 0.9354, 0.208, 0.347], ["N", 0.0616, 0.4299, 0.4204], ["Be", 0.1769, 0.7695, 0.5786], ["Be", 0.0402, 0.8679, 0.862], ["O", 0.119, 0.378, 0.7245], ["O", 0.003, 0.1719, 0.8587], ["O", 0.2691, 0.9128, 0.5576], ["O", 0.1311, 0.8872, 0.349], ["Be", 0.1701, 0.037, 0.3466], ["O", 0.5986, 0.9936, 0.7449], ["Be", 0.9416, 0.0786, 0.357], ["Be", 0.1837, 0.5287, 0.7426], ["O", 0.9219, 0.9135, 0.8246], ["Be", 0.8604, 0.9445, 0.7745], ["Be", 0.4383, 0.2253, 0.3701], ["O", 0.155, 0.8411, 0.4582], ["Be", 0.0192, 0.0497, 0.8557], ["Be", 0.4217, 0.4438, 0.3698], ["N", 0.5447, 0.2351, 0.2616], ["O", 0.4615, 0.5137, 0.719], ["O", 0.8436, 0.9074, 0.7156], ["Be", 0.8775, 0.1578, 0.8326], ["Be", 0.1184, 0.7649, 0.7744], ["O", 0.8519, 0.4991, 0.7897], ["Be", 0.6185, 0.6656, 0.8235], ["N", 0.3046, 0.8888, 0.7626], ["O", 0.7284, 0.6402, 0.7043], ["Be", 0.8711, 0.6609, 0.7023], ["O", 0.0537, 0.7579, 0.8321], ["O", 0.7159, 0.6189, 0.5731], ["Be", 0.4249, 0.4436, 0.6612], ["Be", 0.8536, 0.0635, 0.523], ["O", 0.3622, 0.9499, 0.276], ["O", 0.8555, 0.2014, 0.2483], ["Be", 0.3433, 0.7911, 0.6388], ["Be", 0.4156, 0.6416, 0.3103], ["Be", 0.4416, 0.4222, 0.7731], ["Be", 0.277, 0.7341, 0.7559], ["O", 0.0862, 0.0951, 0.3704], ["N", 0.0029, 0.2644, 0.626], ["O", 0.2247, 0.0789, 0.5069], ["O", 0.4393, 0.7878, 0.3162], ["Be", 0.6001, 0.9307, 0.679], ["O", 0.6173, 0.7623, 0.7727], ["Be", 0.7268, 0.792, 0.3738], ["N", 0.4069, 0.1866, 0.5979], ["O", 0.1204, 0.2756, 0.2624], ["Be", 0.7006, 0.2411, 0.6836], ["O", 0.2121, 0.2814, 0.5712], ["Be", 0.7867, 0.3599, 0.8254], ["O", 0.0477, 0.3401, 0.5226], ["O", 0.3354, 0.6376, 0.7556], ["Be", 0.4673, 0.0288, 0.4165], ["O", 0.8285, 0.2499, 0.7124], ["Ba", 0.7646, 0.2315, 0.4545], ["Ba", 0.6824, 0.5333, 0.4726], ["Be", 0.4613, 0.6217, 0.7626], ["Be", 0.0925, 0.3448, 0.4632], ["Be", 0.1885, 0.5847, 0.4046], ["O", 0.186, 0.2774, 0.4602], ["Be", 0.3289, 0.8012, 0.2815], ["O", 0.7602, 0.6796, 0.3601], ["O", 0.7343, 0.0267, 0.648], ["O", 0.0385, 0.4313, 0.3046], ["Be", 0.0029, 0.9616, 0.5781], ["N", 0.5505, 0.3985, 0.3492], ["Be", 0.5051, 0.3419, 0.2865], ["O", 0.8585, 0.8922, 0.6092], ["Be", 0.533, 0.2604, 0.6442], ["Be", 0.7411, 0.3503, 0.5762], ["Be", 0.6587, 0.9087, 0.4358], ["Be", 0.7003, 0.7598, 0.716], ["O", 0.8926, 0.4223, 0.566], ["Be", 0.3633, 0.1645, 0.4714], ["Be", 0.2905, 0.9513, 0.3314], ["Be", 0.4482, 0.9657, 0.7251], ["O", 0.668, 0.3658, 0.8529], ["O", 0.1226, 0.6564, 0.5364], ["O", 0.6254, 0.7613, 0.4239], ["O", 0.9391, 0.5731, 0.4739], ["Be", 0.4761, 0.639, 0.4088], ["Be", 0.6032, 0.4971, 0.71], ["Ba", 0.2634, 0.3457, 0.8715], ["Be", 0.3734, 0.9962, 0.8115], ["Ba", 0.1434, 0.0054, 0.7116], ["Be", 0.0204, 0.362, 0.3613], ["Be", 0.8143, 0.7794, 0.861], ["O", 0.2969, 0.5315, 0.28], ["O", 0.4355, 0.3179, 0.5009], ["Be", 0.5293, 0.2471, 0.7577], ["O", 0.9669, 0.8254, 0.5438], ["O", 0.5578, 0.1878, 0.3854], ["Be", 0.6225, 0.564, 0.3455], ["Ba", 0.9644, 0.9082, 0.4495], ["H", 0.6014, 0.251, 0.2285], ["H", 0.1071, 0.1905, 0.2501], ["H", 0.3771, 0.342, 0.2242], ["H", 0.8519, 0.2547, 0.2194], ["H", 0.9093, 0.7112, 0.9191], ["H", 0.2608, 0.8627, 0.8818], ["H", 0.4127, 0.9785, 0.8997], ["H", 0.638, 0.7382, 0.9099]]}, "definitions": "The barrier for holes is the channel's valence edge less the insulator's, and that for electrons is the insulator's conduction edge less the channel's. By our own rule, the glass's valence edge passes over one filled level for every 20 anions, which in oxides usually puts it 0.2 to 0.7 eV under the highest, and with nitrogen can put it further. Its conduction edge passes over up to as many empty levels that are spread over fewer than ten atoms.", "run_times": ["r²SCAN and HSE06 on the channel in our DFT code, 2 runs (3 to 12 atoms): 10 to 58 s each on 16 vCPUs (AMD EPYC).", "melt, quench and vibrations of the glass with PET-MAD, 6 runs (143 atoms): 3,518 to 4,256 s each on 4 vCPUs (AMD EPYC).", "r²SCAN relaxation of the glass in our DFT code, 6 runs (143 atoms): 93 to 557 s each on 16 vCPUs (AMD EPYC, Intel Xeon).", "levels of the glass in our DFT code, once with HSE06 and twice with dielectric-dependent PBE0, 6 runs (143 atoms): 152 to 284 s each on 16 vCPUs (AMD EPYC, Intel Xeon).", "melt and quench of the film with PET-MAD, 16 runs (184 atoms): 2,862 to 7,077 s each on 4 vCPUs (AMD EPYC).", "relaxation of the sheet on the film with PET-MAD and D3, 16 runs (220 atoms): 398 to 995 s each on 4 vCPUs (AMD EPYC, Intel Xeon).", "r²SCAN+rVV10 relaxation of the stack in our DFT code, 16 runs (220 atoms): 69 to 180 s each on 16 vCPUs (AMD EPYC, Intel Xeon)."]}